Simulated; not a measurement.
{"reaction": "XeF2 → XeF + F", "what": "Loss of F from xenon difluoride as a radical, in the gas", "about": "Each species is calculated as one uncharged molecule in vacuum, in its lowest form found, whatever its form in a real solid, liquid or vapour. Molecules are chosen to fill series, and some have never been made.", "series": ["Loss of F from MF2 as a radical, in the gas"], "method": {"program": "The DFT code, in Gaussian basis sets, with all electrons and scalar relativity (X2C).", "structures": "Shapes, conformers and spins were searched with the learned potential OrbMol-v2. The lowest few of each spin were then relaxed in PBE0-D3(BJ), which also gave the harmonic vibrations. That used x2c-TZVPPall on C and H, and the energies' basis on other atoms.", "energies": "Single points on those structures, each with a search for lower electronic states, in x2c-TZVPPall (quadruple zeta from K on) with added diffuse functions, and with no counterpoise correction. Open shells are unrestricted, and so is a singlet where that lowers it. Each species has the spin that is lowest in ωB97M-V, which is the main method. ωB97M(2) is a double hybrid.", "CCSD(T)": "On restricted Hartree–Fock orbitals, in x2c-TZVPPall, plus MP2's change on going to x2c-QZVPPall with added diffuse functions. Hf to Hg instead have cc-pwCVTZ-PP and cc-pwCVQZ-PP, with core potentials. The valence is correlated, with any shells just under it, and the rest is frozen. It isn't extrapolated to a complete basis.", "thermal_terms": "An ideal gas at 1 bar, of rigid rotors with PBE0-D3(BJ)'s unscaled harmonic vibrations. The entropy of modes under about 100 cm⁻¹ is damped by Grimme's formula. Only one conformer counts, so entropies and free energies of floppy molecules are rough. All the methods share these terms, and the spin–orbit shift.", "charges_and_bond_orders": "Intrinsic charges and spin populations come from the DFT code's own form of intrinsic atomic orbitals, and bond orders are Wiberg–Mayer indices in similar orbitals.", "spin_orbit_coupling": "Its shift is that of self-consistent two-component PBE0, in a triple-zeta basis with spin–orbit core potentials on heavy atoms. A light degenerate radical has its first-order lowering instead, and a free F, Cl or Br atom has its hydride's shift plus that lowering (an atom's from the DFT code's built-in PBE atom)."}, "check_against_measurements": "This reaction counts as unchecked, as the check had too few cases like it. On 36 measured main-group bond enthalpies (nearly all to H, halogens or alkyls, and none of them to Ga or In), ωB97M-V is off by a mean of 10 kJ/mol (3.1%), and passes the marks that were set beforehand.", "check_of_the_search": "Of 139 random reactions that were searched again, with 2.5 times the effort and other random starts, 0 of 263 species and 2 of 32 saddles came out over 4 kJ/mol lower. The largest fall in a barrier was 41 kJ/mol (13%). The reaction enthalpies moved by a mean of 0.1 kJ/mol (0.04%). That leaves out 1 whose repeat hadn't ended.", "products_less_reactants": {"enthalpy_at_298_K_kJ_per_mol": {"ωB97M-V": 233.0, "PBE0-D3(BJ)": 230.0, "r²SCAN-D4": 242.7, "ωB97M(2)": 238.4, "CCSD(T)": 239.3}, "agreement": "The 5 values agree on its sign. They span 13 kJ/mol, or 5% of ωB97M-V's.", "its_parts_kJ_per_mol": {"ωB97M-V electronic energy": 235.8, "spin–orbit shift": 1.0, "PBE0-D3(BJ) zero-point energy": -7.8, "heating to 298 K": 4.0}, "PBE0-D3(BJ)_entropy_at_298_K_J_per_mol_K": 151, "ωB97M-V_Gibbs_energy_at_1_bar_kJ_per_mol": {"298 K": 188, "500 K": 157, "700 K": 127}, "D3(BJ)_dispersion's_part_of_PBE0's_value_kJ_per_mol": 1.3}, "the_broken_bond_in_PBE0-D3(BJ)": {"ligand": "F", "distances_Å": {"Xe–F": 1.975}, "bond_order": 0.47, "relaxed_force_constant_N_per_m": 301, "ligand's_intrinsic_charge_e": -0.61, "ligand's_Bader_charge_e": -0.62, "electronic_energy_to_part_the_unrelaxed_fragments_kJ_per_mol": 277, "their_relaxation_afterwards_kJ_per_mol": {"the rest": -44, "the ligand": 0}}, "ceilings_on_the_rate": {"method": "A rough ceiling, as no path was searched: the equilibrium constant, times the rate at which the two products would rejoin if every collision of hard spheres 5 Å across did so, and at most kT/h. A barrier to rejoining, a change of spin or the need to line up makes the real rate lower, perhaps by powers of ten. It's the forward rate alone, in the high-pressure limit, so a small molecule at a reactor's pressure can be far slower, and a surface far faster. The rates aren't checked against measurements, and an error of 10 kJ/mol changes one 8-fold at 300 °C. The methods share their entropies, whose error can be tenfold too, and isn't in the spread.", "200 °C": {"log10_of_the_rate_per_s": {"ωB97M-V": -7.8, "PBE0-D3(BJ)": -7.5, "r²SCAN-D4": -8.9, "ωB97M(2)": -8.4, "CCSD(T)": -8.5}, "spread_across_methods_in_powers_of_ten": 1.4, "in_ωB97M-V": {"set_by": "the products' parting", "ΔH_kJ_per_mol": 234, "log10_of_the_prefactor_of_exp(−ΔH/RT)_per_s": 17.9}}, "300 °C": {"log10_of_the_rate_per_s": {"ωB97M-V": -3.4, "PBE0-D3(BJ)": -3.1, "r²SCAN-D4": -4.3, "ωB97M(2)": -3.9, "CCSD(T)": -4.0}, "spread_across_methods_in_powers_of_ten": 1.2, "in_ωB97M-V": {"set_by": "the products' parting", "ΔH_kJ_per_mol": 234, "log10_of_the_prefactor_of_exp(−ΔH/RT)_per_s": 17.9}}, "400 °C": {"log10_of_the_rate_per_s": {"ωB97M-V": -0.3, "PBE0-D3(BJ)": 0.0, "r²SCAN-D4": -1.0, "ωB97M(2)": -0.7, "CCSD(T)": -0.8}, "spread_across_methods_in_powers_of_ten": 1.0, "in_ωB97M-V": {"set_by": "the products' parting", "ΔH_kJ_per_mol": 233, "log10_of_the_prefactor_of_exp(−ΔH/RT)_per_s": 17.9}}}, "species": [{"species": "XeF2", "name": "xenon difluoride", "formula": "F2Xe", "spin": "singlet", "starts_relaxed": {"by the learned potential": 8, "by DFT, until clearly higher": 4}, "in_PBE0-D3(BJ)": {"bonds_to_the_centre": [{"ligand": "F", "count": 2, "distances_Å": {"Xe–F": 1.975}, "bond_order": 0.47, "relaxed_force_constant_N_per_m": 301, "ligand's_intrinsic_charge_e": -0.61}], "angles_degrees": {"F–Xe–F": [180]}, "centre's_charge_e": {"intrinsic": 1.23, "Bader": 1.25}, "dipole_moment_D": 0.0, "highest_filled_level_eV": -9.86, "orbital_gap_eV": 6.95, "zero_point_energy_kJ_per_mol": 9.2, "entropy_at_298_K_J_per_mol_K": 259, "strongest_harmonic_infrared_bands_[cm⁻¹,km/mol]": [[215, 31], [568, 268]], "atoms_Å": "Xe 0.000 0.000 0.000; F -1.173 1.535 0.408; F 1.173 -1.535 -0.409"}}, {"species": "XeF", "name": "xenon monofluoride", "formula": "FXe", "spin": "doublet", "⟨S²⟩_in_ωB97M-V": 0.755, "starts_relaxed": {"by the learned potential": 8, "by DFT, until clearly higher": 1}, "in_PBE0-D3(BJ)": {"bonds_to_the_centre": [{"ligand": "F", "count": 1, "distances_Å": {"Xe–F": 2.336}, "bond_order": 0.46, "relaxed_force_constant_N_per_m": 56, "ligand's_intrinsic_charge_e": -0.35}], "centre's_charge_e": {"intrinsic": 0.35, "Bader": 0.35}, "centre's_intrinsic_spin_population": 0.35, "dipole_moment_D": 2.45, "highest_filled_level_eV": -9.36, "orbital_gap_eV": 4.3, "zero_point_energy_kJ_per_mol": 1.4, "entropy_at_298_K_J_per_mol_K": 251, "strongest_harmonic_infrared_bands_[cm⁻¹,km/mol]": [[238, 2]], "atoms_Å": "Xe 0.000 0.000 0.000; F 0.990 -2.072 0.428"}}, {"species": "F", "name": "fluorine atom", "formula": "F", "smiles": "[F]", "spin": "doublet", "⟨S²⟩_in_ωB97M-V": 0.752}], "run_times": ["search over shapes, conformers and spins, with the learned potential OrbMol-v2, 2 runs (2 to 3 atoms): 11 to 13 s each on 4 vCPUs (AMD EPYC).", "PBE0-D3(BJ) relaxations and vibrations, in the DFT code, 3 runs (1 to 3 atoms): 4 to 51 s each on 4 vCPUs (AMD EPYC).", "single points in four functionals, with PBE0's charges and bond orders, in the DFT code, 3 runs (1 to 3 atoms): 3 to 13 s each on 4 vCPUs (AMD EPYC).", "PBE0 single points without and with spin–orbit coupling, in the DFT code, 3 runs (2 to 3 atoms): 3 to 7 s each on 4 vCPUs (AMD EPYC).", "CCSD(T) in a triple-zeta basis, and MP2 in a quadruple-zeta one, in the DFT code, 3 runs (1 to 3 atoms): 4 to 10 s each on 4 vCPUs (AMD EPYC).", "PBE0-D3(BJ) single points of the two unrelaxed fragments, in the DFT code (2 atoms): 3 s on 4 vCPUs (AMD EPYC)."]}